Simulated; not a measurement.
{"material": "amorphous Al₅₇Si₃₃Y₁₀ oxide", "nominal_atomic_percent": {"Al": 21.39, "O": 62.48, "Si": 12.38, "Y": 3.75}, "how_its_cells_were_made": "The learned potential PET-MAD-S 1.6 cooled 6 melts of about 100 atoms (starting temperature 3800 to 4200 K) at 84 to 92 K/ps, with its pressure corrected to DFT's, to 45% of their starting temperature, and then to 300 K in a few ps. VASP, in r²SCAN+rVV10 without spin, then relaxed each glass's atoms and volume at 0 K. Springs kept the hot anions from pairing. So fast a quench leaves more disorder than a real glass has, and the composition may really crystallise or unmix.", "cell": "Number 6 of 6. One cell's values scatter about the glass's.", "atoms_in_the_cell": {"Al": 22, "O": 63, "Si": 12, "Y": 4}, "structure": {"method": "A learned potential's quench, last relaxed in r²SCAN+rVV10 by our DFT code.", "cubic_cell_side_angstrom": 10.68, "positions_angstrom": {"Al": [[8.93, 0.5, 6.24], [5.28, 7.98, 4.08], [3.11, 10.59, 7.73], [8.45, 2.57, 8.85], [3.7, 5.5, 5.05], [2.33, 10.54, 2.17], [3.4, 0.53, 10.41], [3.14, 8.0, 8.88], [1.86, 2.58, 2.22], [5.61, 3.81, 7.81], [5.24, 5.66, 10.16], [2.44, 2.96, 8.58], [6.53, 6.36, 2.22], [5.53, 9.76, 9.1], [0.82, 9.04, 6.4], [6.2, 2.24, 10.34], [3.29, 0.32, 4.64], [9.04, 2.45, 1.33], [0.26, 3.7, 0.03], [5.46, 2.76, 4.97], [8.23, 3.5, 5.83], [2.4, 7.9, 3.77]], "O": [[0.66, 9.98, 1.83], [1.71, 3.97, 9.85], [8.4, 6.41, 2.08], [5.09, 0.94, 10.09], [4.38, 6.18, 6.5], [7.44, 9.51, 8.8], [6.01, 0.16, 2.33], [0.3, 2.6, 1.37], [1.49, 7.38, 9.42], [10.53, 4.3, 5.64], [8.1, 5.09, 5.23], [6.77, 3.15, 8.94], [6.48, 6.42, 0.41], [1.08, 8.33, 4.82], [4.21, 3.89, 4.76], [5.01, 10.62, 7.49], [9.11, 0.8, 1.83], [5.0, 3.93, 0.1], [9.17, 2.05, 5.46], [3.76, 9.91, 1.21], [3.97, 3.42, 7.93], [2.38, 8.97, 7.37], [3.61, 9.68, 9.39], [1.61, 7.37, 2.31], [10.44, 5.68, 3.43], [9.02, 8.91, 1.66], [7.3, 0.03, 6.02], [9.05, 0.95, 8.0], [6.54, 6.75, 4.07], [4.89, 1.01, 5.12], [10.58, 5.24, 0.9], [10.46, 8.17, 7.47], [5.27, 5.14, 2.37], [3.78, 6.63, 10.09], [2.85, 4.11, 1.76], [6.04, 9.24, 0.09], [4.75, 2.44, 2.27], [2.58, 1.21, 8.9], [10.51, 10.49, 5.92], [2.49, 1.29, 1.04], [3.09, 9.58, 3.61], [2.49, 0.59, 6.16], [8.84, 3.81, 2.41], [9.66, 10.13, 10.22], [0.29, 5.6, 7.95], [1.14, 3.4, 3.73], [6.94, 7.05, 6.63], [9.07, 3.69, 7.55], [1.03, 3.03, 7.42], [6.48, 3.24, 6.35], [5.64, 8.25, 2.37], [7.7, 1.19, 9.94], [2.2, 1.2, 3.51], [3.86, 7.0, 4.07], [5.03, 8.03, 8.28], [5.83, 5.51, 8.46], [9.53, 6.98, 9.64], [7.07, 2.41, 1.23], [6.76, 2.33, 3.87], [9.36, 3.1, 10.25], [5.25, 9.17, 5.3], [1.96, 5.65, 4.95], [8.84, 7.69, 4.9]], "Si": [[9.85, 10.23, 1.21], [9.49, 5.21, 2.14], [6.24, 1.77, 2.47], [5.74, 10.52, 6.01], [8.47, 10.67, 9.22], [4.47, 3.94, 1.69], [5.55, 6.77, 7.4], [7.71, 6.63, 5.24], [0.06, 7.1, 8.61], [5.34, 9.6, 1.49], [0.75, 4.81, 4.39], [10.61, 4.23, 7.26]], "Y": [[10.17, 7.98, 3.3], [2.0, 6.11, 0.61], [7.99, 7.92, 10.63], [0.76, 1.84, 5.38]]}}, "density": {"method": "The volume that VASP's r²SCAN+rVV10 gave after the learned potential's quench.", "known_error": "It was 4% from the measured density (root mean square) in 45 oxide glasses and dense films.", "g_per_cm3": 3.13}, "thermal_conductivity": {"method": "Calculated by the harmonic theory of Allen and Feldman, in r²SCAN+rVV10 without spin, by our plane-wave PAW DFT code. That relaxed the cell's atoms again at its volume, to 0.003 eV/Å, and found its force constants by perturbation theory, at 500 eV and Γ. They were interpolated to 4×4×4 wavevectors, with the long-ranged forces of the Born charges. A mode's diffusivity sums its couplings to the others by the heat flux, and we gave that sum's delta function a Gaussian's standard deviation of 1.4 meV, which is four spacings of the lower half of the modes. The modes have Bose–Einstein statistics, and the structure is frozen at every temperature. Anharmonicity, the long free paths of sound waves, any electrons' heat and a film's interfaces are left out.", "known_error": "It usually reads low, and it failed its check on films. For about 55 bulk oxide glasses at room temperature, it gave a median 0.8 of the measured value, and 0.65 to 1.1 for eight in ten. About a quarter of those were measured as diffusivities, which we multiplied by our own heat capacities. For 19 oxide and nitride films the median was 0.8 too, but that range was 0.5 to 1.6, and it predicted the changes between one laboratory's films no better than assuming none. In–Zn and In–Ga–Zn oxides read 0.45 to 0.75, and no oxide of Hf or Zr could be checked. Other temperatures are nearly unchecked, and the cold values can be much lower still, as Si₃N₄'s was at 100 K.", "at_300_k_w_per_m_k": 1.14, "along_x_y_and_z_at_300_k_w_per_m_k": [1.2, 1.06, 1.17], "by_temperature_w_per_m_k": {"100 K": 0.499, "150 K": 0.742, "200 K": 0.921, "250 K": 1.05, "300 K": 1.14, "400 K": 1.27, "500 K": 1.34, "600 K": 1.39}}, "dielectric_response": {"method": "Perturbation theory in r²SCAN+rVV10 by our DFT code, on a shifted 2×2×2 mesh, with the ions' part from the harmonic modes at Γ. One soft mode can dominate that part in a cell.", "known_error": "These weren't themselves checked against measurements. In 356 oxide cells both constants were a median 2% above those of a method in VASP, whose static constant erred by about 25% against measured oxides. That one was 1.6 to 1.8 times too high for five of nine films with much La or Zr, and only 0.4 to 0.6 of the four highest measured constants, those of Nb₂O₅, SrTa₂O₆, LaLuO₃ and a bismuth borate.", "electronic_dielectric_constant": 2.72, "static_dielectric_constant": 7.49, "mean_born_charges_e": {"Al": 2.79, "O": -1.81, "Si": 3.19, "Y": 3.56}}, "run_times": ["r²SCAN+rVV10 relaxation, perturbation theory with a field and Allen–Feldman sums in our DFT code (101 atoms): 472 s on 16 vCPUs (AMD EPYC)."]}